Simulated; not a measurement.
{"material": "amorphous SiO₂/largely crystalline HfO₂ with an oxide layer of 50% La and 50% Ta", "family": "dipole layers between amorphous silica and largely crystalline hafnia", "design": {"dopant": "La", "codopant": "Ta", "share": 50}, "added_cations_1e14_per_cm2": {"La": 3.63, "Ta": 3.63}, "method": "Learned potentials made this structure. NEP89 quenched the two films, and PET-MAD relaxed them, and then, with every mass set to 25 u, melted the middle of the stack at 5000 K, held it at 3200 K for 4.5 ps, cooled it to 1400 K in 9 ps and then to 100 K, and relaxed it. r²SCAN at 500 eV (PAW, Γ point, dipole correction) then relaxed it for up to 12 steps, towards 0.12 eV/Å. Atoms tagged 0 stayed where the potentials put them, and those tagged 2 moved as one body. The undoped stacks' and crystalline oxides' values were calculated beforehand in the DFT code, with the same PAW files. A threshold shift is the vacuum step of a blank, which is the same stack with a layer of HfO₂, less this stack's.", "check_against_measurements": "This method missed its check: for six elements, differences between mean shifts were 0.32 V off, where 0.25 was allowed and predicting no change gives 0.44. That supports a large change's direction, and not its size. The other quantities are unchecked.", "limits": "There is no silicon channel, gate metal or fixed charge, and the layer was put at the interface by hand. The potentials have no explicit long-range electrostatics. PET-MAD's energies favour large dipoles more than r²SCAN's do, so it probably exaggerates differences between layers. The slab's free faces can set its gap. The melt's height is fixed by an assumed volume for each oxide, which the added thickness mostly repeats.", "note": "This is one small glass. Its step scatters from glass to glass by 0.6 to 1.2 V, depending on the layer, so only the mean of many is a prediction. A state's shares are as the DFT code divides it among the atoms, and another division would give other shares.", "zero_of_the_shifts": "The blank only adds HfO₂ to HfO₂, which should shift nothing, yet its vacuum step lies 0.26 ± 0.05 V from that of the stack with no layer, for an unknown cause. So the zero of these shifts is unsure by about that much, and those from the blank were mostly more negative than the measured ones.", "threshold_shift_of_all_cells_V": {"mean": -0.384, "standard_error": 0.066, "cells": 128, "mean_from_the_stack_with_no_layer": -0.119}, "r2SCAN": {"vacuum_step_hafnia_less_silica_eV": -1.32, "slab_gap_eV": 4.125, "highest_filled_state_shares": {"Si": 0.02, "O": 0.95, "Hf": 0.03, "La": 0.0, "Ta": 0.0}, "lowest_empty_state_shares": {"Si": 0.0, "O": 0.34, "Hf": 0.1, "La": 0.05, "Ta": 0.5}, "threshold_shift_V": -1.082, "largest_force_left_eV_per_angstrom": 0.07, "dopants": {"La": {"effective_coordination_number": 5.4, "oxygen_bond_angstrom": 2.429, "share_of_its_oxygens_on_Si": 0.32, "share_of_its_oxygens_on_Hf": 0.47}, "Ta": {"effective_coordination_number": 5.05, "oxygen_bond_angstrom": 1.925, "share_of_its_oxygens_on_Si": 0.21, "share_of_its_oxygens_on_Hf": 0.53}}, "Si_O_Si_bridges": 44, "oxygens_on_one_Si": 8, "O_O_bonds": 0}, "structure_from_the_learned_potentials": {"cell_angstrom": [10.5, 10.5, 30.0], "elements": "Si O O O O O Si Si Si O O Si O O O O Si O Si O O Si Si O O O Si O O Si O O Si Si O Si O Si O O Si Si Si O O O O O Si O O O O O O O O O Si O O O Si O Si O Si O O O Si O Hf Hf Hf O O O O O O O O O O O O Hf Hf Hf O O Hf Hf Hf O Hf Hf O Hf Hf O O O O O Hf O O O Hf Hf O Hf O O O Hf O Hf O O O O O O O O Hf O O O O O O Hf Hf Hf O Hf O O O O O O O La Ta O Ta O O Ta O O O O Ta La O O O O O La La O", "tags": "111000101110100101011000000101000111100011001001010100101011011010010101222211222112211111121122212121211122111121112212211112222212212122211122111111111111111111111111", "positions_angstrom": [[9.65, 6.409, 11.129], [8.95, 5.393, 10.049], [5.471, 8.82, 10.241], [1.648, 9.165, 5.791], [3.771, 7.743, 5.414], [7.476, 1.032, 6.054], [2.657, 2.066, 12.446], [8.667, 5.42, 8.468], [6.735, 3.165, 12.865], [1.084, 1.588, 12.234], [6.017, 3.157, 11.385], [5.131, 8.196, 6.2], [9.28, 10.273, 12.416], [7.151, 5.95, 8.348], [3.136, 3.356, 7.357], [4.144, 5.394, 13.876], [9.757, 3.975, 6.445], [7.696, 2.17, 18.83], [4.71, 3.02, 7.329], [3.471, 2.356, 11.065], [1.935, 4.538, 9.396], [0.182, 9.459, 6.407], [2.316, 7.725, 6.11], [6.136, 0.165, 8.077], [9.752, 8.157, 6.07], [8.655, 4.036, 7.634], [6.038, 0.501, 6.517], [1.309, 9.48, 12.346], [9.465, 2.635, 5.64], [2.074, 5.877, 10.364], [4.958, 1.707, 6.391], [1.26, 6.576, 5.691], [10.224, 6.617, 6.255], [5.435, 8.469, 11.859], [3.409, 0.962, 13.378], [4.999, 2.331, 10.437], [5.695, 4.1, 16.405], [5.891, 5.716, 7.359], [1.317, 1.88, 8.658], [0.708, 3.971, 7.162], [6.206, 10.178, 9.628], [2.623, 5.049, 13.35], [0.189, 0.71, 8.817], [9.818, 6.382, 7.827], [8.958, 7.913, 11.114], [0.458, 9.828, 7.983], [9.933, 0.17, 5.692], [5.46, 0.796, 10.51], [9.016, 1.282, 6.408], [9.537, 5.778, 12.567], [6.062, 6.858, 6.185], [0.035, 0.248, 10.316], [9.345, 1.273, 8.028], [4.539, 5.926, 8.25], [3.181, 7.048, 10.007], [2.402, 7.455, 7.72], [6.156, 7.015, 14.436], [9.585, 5.311, 5.517], [0.306, 0.18, 11.884], [2.604, 5.326, 11.774], [4.741, 8.423, 7.771], [5.499, 6.842, 11.992], [8.253, 9.297, 11.492], [5.104, 2.772, 8.873], [5.571, 5.958, 13.346], [5.697, 9.625, 5.694], [1.774, 3.389, 8.227], [0.667, 6.622, 10.569], [5.662, 4.224, 6.759], [2.679, 3.371, 13.411], [3.788, 7.325, 8.527], [7.76, 10.038, 10.12], [4.47, 4.488, 24.147], [7.97, 9.74, 24.165], [6.22, 1.823, 23.05], [7.97, 0.708, 22.772], [2.562, 9.82, 20.404], [6.333, 1.47, 16.732], [6.221, 8.446, 24.534], [4.471, 3.235, 22.562], [7.974, 8.49, 22.579], [7.579, 4.663, 18.504], [1.736, 9.818, 17.787], [6.218, 5.635, 24.579], [6.216, 0.389, 24.586], [2.772, 1.998, 20.832], [6.203, 2.078, 20.908], [1.006, 1.355, 16.494], [4.416, 8.838, 20.497], [1.766, 8.09, 16.802], [6.351, 7.284, 20.89], [4.47, 0.707, 22.765], [2.952, 6.137, 19.184], [0.883, 2.996, 20.369], [4.469, 9.742, 24.162], [0.969, 0.709, 22.765], [0.97, 4.489, 24.152], [8.065, 3.38, 20.403], [4.472, 8.487, 22.578], [6.198, 0.739, 19.243], [7.968, 4.487, 24.15], [4.572, 2.124, 18.928], [2.72, 0.392, 24.583], [2.607, 6.367, 17.246], [10.293, 7.939, 16.823], [4.652, 4.908, 18.991], [2.721, 7.078, 23.059], [9.716, 3.196, 24.525], [7.987, 7.202, 18.962], [7.547, 9.822, 18.673], [4.467, 3.416, 20.422], [0.916, 8.53, 20.466], [9.723, 8.448, 24.535], [8.004, 8.643, 20.424], [9.878, 4.334, 19.92], [9.648, 2.046, 20.974], [7.97, 5.963, 22.767], [9.719, 1.826, 23.054], [4.615, 7.359, 19.164], [9.721, 7.079, 23.06], [2.722, 5.636, 24.58], [6.232, 9.856, 20.781], [9.86, 9.49, 19.555], [9.694, 7.45, 21.021], [2.419, 4.425, 20.111], [2.721, 3.196, 24.517], [0.965, 3.236, 22.568], [9.721, 0.391, 24.587], [2.72, 1.825, 23.048], [7.969, 3.236, 22.565], [1.102, 1.934, 18.658], [9.72, 5.636, 24.58], [0.971, 5.96, 22.766], [2.772, 7.314, 20.947], [0.97, 8.486, 22.578], [9.199, 9.496, 17.579], [0.97, 9.743, 24.161], [6.22, 7.078, 23.058], [6.219, 3.194, 24.519], [2.889, 0.788, 18.893], [6.375, 4.649, 20.671], [6.118, 6.649, 17.327], [4.471, 5.961, 22.761], [2.72, 8.448, 24.532], [4.562, 10.079, 18.834], [7.794, 8.908, 16.092], [6.629, 4.743, 13.302], [9.757, 5.888, 18.21], [7.2, 7.129, 15.966], [4.182, 9.015, 12.708], [6.232, 6.092, 19.297], [9.576, 0.57, 16.531], [1.11, 7.191, 19.012], [2.592, 9.696, 13.735], [1.438, 5.54, 14.238], [5.921, 2.206, 13.918], [1.395, 0.147, 14.859], [3.018, 1.398, 16.86], [7.098, 3.18, 17.149], [9.844, 4.416, 14.309], [2.725, 8.392, 15.057], [8.378, 3.041, 15.857], [8.256, 2.659, 13.071], [0.756, 3.026, 15.661], [6.892, 9.117, 12.413], [7.808, 0.943, 14.766], [4.178, 2.739, 15.47], [8.6, 5.922, 15.97]]}, "structure_after_r2SCAN": {"cell_angstrom": [10.5, 10.5, 30.0], "elements": "Si O O O O O Si Si Si O O Si O O O O Si O Si O O Si Si O O O Si O O Si O O Si Si O Si O Si O O Si Si Si O O O O O Si O O O O O O O O O Si O O O Si O Si O Si O O O Si O Hf Hf Hf O O O O O O O O O O O O Hf Hf Hf O O Hf Hf Hf O Hf Hf O Hf Hf O O O O O Hf O O O Hf Hf O Hf O O O Hf O Hf O O O O O O O O Hf O O O O O O Hf Hf Hf O Hf O O O O O O O La Ta O Ta O O Ta O O O O Ta La O O O O O La La O", "tags": "111000101110100101011000000101000111100011001001010100101011011010010101222211222112211111121122212121211122111121112212211112222212212122211122111111111111111111111111", "positions_angstrom": [[9.674, 6.399, 11.131], [8.975, 5.385, 10.046], [5.632, 8.727, 10.19], [1.648, 9.165, 5.791], [3.771, 7.743, 5.414], [7.476, 1.032, 6.054], [2.765, 2.012, 12.418], [8.667, 5.42, 8.468], [6.932, 3.019, 12.741], [1.178, 1.553, 12.239], [6.16, 3.032, 11.293], [5.131, 8.196, 6.2], [9.381, 10.22, 12.416], [7.151, 5.95, 8.348], [3.136, 3.356, 7.357], [4.308, 5.323, 13.822], [9.757, 3.975, 6.445], [8.042, 1.936, 18.667], [4.71, 3.02, 7.329], [3.523, 2.368, 11.028], [1.949, 4.522, 9.397], [0.182, 9.459, 6.407], [2.316, 7.725, 6.11], [6.136, 0.165, 8.077], [9.752, 8.157, 6.07], [8.655, 4.036, 7.634], [6.038, 0.501, 6.517], [1.413, 9.433, 12.251], [9.465, 2.635, 5.64], [2.135, 5.835, 10.381], [4.958, 1.707, 6.391], [1.26, 6.576, 5.691], [10.224, 6.617, 6.255], [5.597, 8.365, 11.802], [3.572, 0.881, 13.254], [5.045, 2.271, 10.408], [6.004, 3.889, 16.29], [5.891, 5.716, 7.359], [1.317, 1.88, 8.658], [0.708, 3.971, 7.162], [6.254, 10.151, 9.614], [2.789, 4.978, 13.313], [0.189, 0.71, 8.817], [9.818, 6.382, 7.827], [9.06, 7.93, 10.994], [0.458, 9.828, 7.983], [9.933, 0.17, 5.692], [5.402, 0.706, 10.476], [9.016, 1.282, 6.408], [9.476, 5.831, 12.588], [6.062, 6.858, 6.185], [0.067, 0.254, 10.317], [9.345, 1.273, 8.028], [4.539, 5.926, 8.25], [3.191, 7.051, 10.01], [2.402, 7.455, 7.72], [6.38, 6.869, 14.356], [9.585, 5.311, 5.517], [0.404, 0.144, 11.866], [2.755, 5.24, 11.734], [4.741, 8.423, 7.771], [5.668, 6.737, 11.926], [8.35, 9.287, 11.441], [5.104, 2.772, 8.873], [5.748, 5.839, 13.273], [5.697, 9.625, 5.694], [1.774, 3.389, 8.227], [0.723, 6.534, 10.658], [5.662, 4.224, 6.759], [2.818, 3.299, 13.406], [3.788, 7.325, 8.527], [7.815, 10.105, 10.128], [4.86, 4.238, 23.989], [8.36, 9.491, 24.007], [6.61, 1.574, 22.892], [8.36, 0.459, 22.614], [2.921, 9.589, 20.249], [6.641, 1.242, 16.556], [6.611, 8.196, 24.376], [4.861, 2.985, 22.404], [8.363, 8.24, 22.422], [7.949, 4.428, 18.335], [2.13, 9.58, 17.635], [6.608, 5.385, 24.421], [6.606, 0.14, 24.428], [3.158, 1.768, 20.677], [6.589, 1.828, 20.765], [1.252, 1.275, 16.435], [4.764, 8.612, 20.35], [2.1, 7.859, 16.665], [6.785, 7.014, 20.736], [4.86, 0.458, 22.607], [3.346, 5.902, 19.001], [1.262, 2.778, 20.235], [4.859, 9.492, 24.004], [1.359, 0.459, 22.608], [1.36, 4.24, 23.994], [8.449, 3.13, 20.242], [4.862, 8.238, 22.42], [6.567, 0.49, 19.126], [8.358, 4.238, 23.992], [4.96, 1.907, 18.768], [3.11, 0.142, 24.425], [3.016, 6.147, 17.068], [10.63, 7.732, 16.672], [5.036, 4.683, 18.858], [3.111, 6.828, 22.901], [10.106, 2.946, 24.367], [8.375, 6.983, 18.77], [7.922, 9.603, 18.554], [4.845, 3.18, 20.265], [1.294, 8.28, 20.299], [10.113, 8.198, 24.377], [8.395, 8.395, 20.265], [10.255, 4.089, 19.739], [10.026, 1.814, 20.821], [8.36, 5.714, 22.609], [10.109, 1.577, 22.896], [5.004, 7.132, 19.04], [10.111, 6.829, 22.902], [3.112, 5.387, 24.422], [6.591, 9.594, 20.647], [10.245, 9.239, 19.387], [10.079, 7.205, 20.857], [2.798, 4.185, 19.922], [3.111, 2.946, 24.36], [1.355, 2.986, 22.41], [10.111, 0.141, 24.429], [3.11, 1.575, 22.89], [8.359, 2.986, 22.407], [1.433, 1.678, 18.556], [10.11, 5.386, 24.422], [1.361, 5.711, 22.608], [3.136, 7.072, 20.781], [1.36, 8.237, 22.42], [9.543, 9.284, 17.418], [1.36, 9.493, 24.003], [6.61, 6.829, 22.9], [6.608, 2.944, 24.361], [3.257, 0.562, 18.732], [6.77, 4.397, 20.519], [6.467, 6.42, 17.192], [4.861, 5.711, 22.603], [3.11, 8.199, 24.374], [4.925, 9.859, 18.696], [8.12, 8.73, 15.946], [6.744, 4.576, 13.223], [10.131, 5.64, 18.015], [7.514, 6.948, 15.826], [4.336, 8.93, 12.61], [6.627, 5.853, 19.147], [9.872, 0.396, 16.415], [1.494, 6.956, 18.823], [2.744, 9.609, 13.614], [1.572, 5.49, 14.152], [6.171, 1.999, 13.772], [1.621, 0.093, 14.763], [3.294, 1.269, 16.737], [7.403, 2.949, 17.007], [10.033, 4.26, 14.13], [2.925, 8.268, 14.885], [8.642, 2.836, 15.675], [8.475, 2.575, 12.892], [0.972, 2.985, 15.71], [7.026, 9.041, 12.386], [8.04, 0.731, 14.643], [4.466, 2.572, 15.34], [8.899, 5.726, 15.803]]}, "run_times": ["melt and quench of 2 cells with the learned potential PET-MAD, 64 runs (168 atoms): 2,310 to 6,753 s each on 4 vCPUs (AMD EPYC, Intel Xeon).", "r²SCAN relaxation, 128 runs (168 atoms): 128 to 709 s each on 16 vCPUs (AMD EPYC, Intel Xeon).", "HSE06 single point, 4 runs (168 atoms): 451 to 754 s each on 16 vCPUs (AMD EPYC)."]}